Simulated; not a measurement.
{"material": "Pt9Cu3B5", "space_group": "P-62m (189)", "method": "Plane-wave PAW DFT in our DFT code, on a perfect, fully ordered crystal, which may really be disordered, or stable only at another pressure or temperature. The main method, r²SCAN, relaxed it at 0 K within its space group, and searched its primitive cell for a lower electronic or magnetic state. Its Fermi surface is in r²SCAN, PBEsol, LAK (the meta-GGA of Lebeda, Aschebrock and Kümmel), HSE06 and r²SCAN with spin–orbit coupling, all from that structure and any moments, with no further search. Spin–orbit coupling is left out unless it's named. The interpolated bands were cut into sheets at a row of energies, for a thermal mean at 295 K, and Chambers's formula was summed over the electrons' semiclassical orbits on them, without magnetic breakdown. Except in any section on phonons, the scattering isn't calculated. Every state is assumed to have either the same mean free path λ or the same relaxation time, whose size then cancels from the weak-field Hall coefficient. In r²SCAN with spin–orbit coupling the sheets are the program's coarser ones, since the run with the usual ones failed. The Hall tensors for assumed scattering in r²SCAN with spin–orbit coupling, at 295 K, and any bands' parts of them, come instead from further runs, in which our own code summed the weak-field limit of Chambers's formula over the sheets' triangles, with no orbits. Those sheets were cut at the usual accuracy, though in r²SCAN with spin–orbit coupling without the program's optional refinement.", "definitions": "The Hall tensor R is that of E = (R B) × J, and is negative for electrons. Its mean is a third of its trace. The Hall density is 1/|eR|, from that mean, and counts the carriers only for a single round pocket. ρλ is the resistivity times an equal path, and its mean is that of the mean conductivity. The Hall mobility is the size of the mean R over the mean resistivity, so in an anisotropic metal it mixes directions. It's left out where the anisotropy is extreme, or puts it above the mobility for every choice of axes. The ballistic conductance is per area of the named plane. x lies along a, y in the plane of a and b, and z at right angles to both.", "tests": "Our tests, as shares of a Hall tensor's largest component (or of 0.5e-10 m³/C, if that is more), for assumed scattering: in the main method, finer meshes and sheets moved about 4,000 metals' tensors at 0 K by a median 0.3%, about one in 100 by over 10%, and the worst by 56%. Our own sum over the triangles stands in for the orbits where the usual sheets failed, where ρλ differs over tenfold between directions, or where the tensors at 0 and 295 K lie very far apart. In PBEsol, VASP with BoltzTraP2 repeated 131 cells of up to 8 atoms within a median 2.5% for equal paths and 5% for equal times, though a tenth were over about 20% off, and the worst 73%. The finer settings moved the mean transverse magnetoresistance at 100 T nm by a median 0.3% of itself and up to 20%, where it's over 0.001%. HSE06's k-mesh is twice as coarse as the others', and neither it nor the phonons' meshes were tested.", "lab_check": "Our Hall coefficients missed their lab check, which was fixed beforehand for equal paths. In 15 nonmagnetic compounds at room temperature, two of them silicides and none an aluminide, the main method's differed from the measured ones by a median 59%, with one sign wrong, and 5 of 14 elements' signs were wrong too. For equal times the compounds' differed by 57%, with no sign wrong. With the phonons' own scattering they differed by 39%, with no sign wrong, in the 14 that gave a value. Most of the measurements are of films or were read off figures, and three doubtful ones were left out. Other studies of three of our worst misses, which we looked for only afterwards, differ from those used by up to tenfold and lie nearer to ours, so these figures may overstate our errors up to twofold.", "doubts": ["Some of these results are doubtful; see the notes after them."], "with_the_phonons'_scattering": "Its phonons weren't calculated, so its stability is unchecked too.", "Hall_coefficient_at_295_K_for_assumed_scattering_1e-10_m3_C": {"r²SCAN": {"equal_mean_free_paths": {"field along a": -7.26, "field along c": 6.3, "mean": -2.74}, "equal_relaxation_times": {"field along a": -0.811, "field along c": 4.62, "mean": 0.999}}, "PBEsol": {"equal_mean_free_paths": {"field along a": -7.12, "field along c": 5.09, "mean": -3.05}, "equal_relaxation_times": {"field along a": -0.621, "field along c": 5.97, "mean": 1.58}}, "LAK": {"equal_mean_free_paths": {"field along a": -6.73, "field along c": 5.79, "mean": -2.56}, "equal_relaxation_times": {"field along a": -0.328, "field along c": 3.52, "mean": 0.954}}, "HSE06": {"equal_mean_free_paths": {"field along a": -7.48, "field along c": 9.48, "mean": -1.82}, "equal_relaxation_times": {"field along a": -0.22, "field along c": 10.1, "mean": 3.23}}, "r²SCAN with spin–orbit coupling": {"equal_mean_free_paths": {"field along a": -7.16, "field along c": 12.1, "mean": -0.747}, "equal_relaxation_times": {"field along a": 0.228, "field along c": 6.87, "mean": 2.44}}}, "its_mean_for_equal_paths": {"sign": "All 5 methods with a value have it negative, though they share that assumption.", "range_across_methods_1e-10_m3_C": 2.3, "as_percent_of_their_mean_size": 110.0, "equal_times_give_the_opposite_sign_in": ["r²SCAN", "PBEsol", "LAK", "HSE06", "r²SCAN with spin–orbit coupling"]}, "by_band_in_r²SCAN_for_equal_paths": {"about": "The bands near the Fermi level, upwards in energy, but for those with next to no part. Two that a screw axis sticks together on a face of the zone count as one.", "bands": [{"percent_of_the_conductivity": 46.0, "part_of_the_mean_Hall_coefficient_1e-10_m3_C": 0.5}, {"percent_of_the_conductivity": 28.2, "part_of_the_mean_Hall_coefficient_1e-10_m3_C": -2.93}, {"percent_of_the_conductivity": 22.4, "part_of_the_mean_Hall_coefficient_1e-10_m3_C": 5.06}, {"percent_of_the_conductivity": 3.4, "part_of_the_mean_Hall_coefficient_1e-10_m3_C": -5.38}]}, "magnetoresistance": {"about": "The rise of the resistivity in a field, in % and to no finer than 0.001, for equal paths. It depends only on the field times the path. A mean is over fields and currents along x, y and z. These values have no lab check.", "transverse_mean": {"r²SCAN": {"100 T nm": 1.7, "1000 T nm": 62.0}, "PBEsol": {"100 T nm": 1.7, "1000 T nm": 62.0}, "LAK": {"100 T nm": 1.7, "1000 T nm": 61.0}, "HSE06": {"100 T nm": 1.6, "1000 T nm": 53.0}, "r²SCAN with spin–orbit coupling": {"100 T nm": 1.7, "1000 T nm": 61.0}}, "longitudinal_mean": {"r²SCAN": {"100 T nm": 0.7, "1000 T nm": 23.0}, "PBEsol": {"100 T nm": 0.72, "1000 T nm": 22.0}, "LAK": {"100 T nm": 0.66, "1000 T nm": 22.0}, "HSE06": {"100 T nm": 0.7, "1000 T nm": 23.0}, "r²SCAN with spin–orbit coupling": {"100 T nm": 0.68, "1000 T nm": 23.0}}, "in_r²SCAN_at_100_T_nm": {"field along x": {"current along x": 1.0, "current along y": 2.7, "current along z": 0.69}, "field along y": {"current along x": 2.7, "current along y": 1.0, "current along z": 0.69}, "field along z": {"current along x": 1.8, "current along y": 1.8, "current along z": 0.015}}}, "Fermi_surface": {"r²SCAN": {"rho_lambda_1e-16_ohm_m2": {"along a": 59.6, "along c": 11.5, "mean": 24.9}, "mean_speed_1e5_m_s": 4.96, "ballistic_conductance_1e15_S_m2": {"(0001)": 0.496, "(10-10)": 0.168, "(11-20)": 0.164, "(10-11)": 0.466}}, "PBEsol": {"rho_lambda_1e-16_ohm_m2": {"along a": 61.1, "along c": 11.6, "mean": 25.2}, "mean_speed_1e5_m_s": 4.61, "ballistic_conductance_1e15_S_m2": {"(0001)": 0.493, "(10-10)": 0.163, "(11-20)": 0.159, "(10-11)": 0.462}}, "LAK": {"rho_lambda_1e-16_ohm_m2": {"along a": 58.8, "along c": 11.5, "mean": 24.9}, "mean_speed_1e5_m_s": 5.04, "ballistic_conductance_1e15_S_m2": {"(0001)": 0.495, "(10-10)": 0.17, "(11-20)": 0.166, "(10-11)": 0.465}}, "HSE06": {"rho_lambda_1e-16_ohm_m2": {"along a": 61.9, "along c": 11.4, "mean": 25.0}, "mean_speed_1e5_m_s": 6.08, "ballistic_conductance_1e15_S_m2": {"(0001)": 0.498, "(10-10)": 0.162, "(11-20)": 0.16, "(10-11)": 0.467}}, "r²SCAN with spin–orbit coupling": {"rho_lambda_1e-16_ohm_m2": {"along a": 67.7, "along c": 11.5, "mean": 25.8}, "mean_speed_1e5_m_s": 4.54, "ballistic_conductance_1e15_S_m2": {"(0001)": 0.487, "(10-10)": 0.153, "(11-20)": 0.149, "(10-11)": 0.458}}}, "at_0_K": {"Hall_coefficient_1e-10_m3_C": {"r²SCAN": {"equal_mean_free_paths": {"field along a": -7.71, "field along c": 7.94, "mean": -2.49}, "equal_relaxation_times": {"field along a": -0.907, "field along c": 5.42, "mean": 1.2}}}, "largest_change_of_a_component_with_finer_meshes_and_sheets_in_r²SCAN": {"equal_mean_free_paths": {"1e-10_m3_C": 0.069, "percent_of_the_largest_component": 0.9}, "equal_relaxation_times": {"1e-10_m3_C": 0.034, "percent_of_the_largest_component": 0.6}}}, "copper_calculated_likewise": {"Hall_coefficient_at_295_K_1e-10_m3_C": {"with_the_phonons'_scattering": {"r²SCAN": -0.399, "PBEsol": -0.389, "RPBE": -0.477}, "equal_mean_free_paths": {"r²SCAN": -0.357, "PBEsol": -0.358, "LAK": -0.35, "HSE06": -0.375}, "equal_relaxation_times": {"r²SCAN": -0.452, "PBEsol": -0.453, "LAK": -0.444, "HSE06": -0.472}}, "transverse_magnetoresistance_at_100_T_nm_percent": {"r²SCAN": 0.027, "PBEsol": 0.027, "LAK": 0.027, "HSE06": 0.028}}, "structure_in_r²SCAN": {"conventional_cell": {"lengths_A": [9.021, 9.021, 2.9681], "angles_deg": [90.0, 90.0, 120.0]}, "primitive_vectors_A": [[9.021, 0.0, 0.0], [-4.5105, 7.8124, 0.0], [0.0, 0.0, 2.9681]], "fractional_sites": [["Pt", 0.177, 0.0, 0.0], ["Pt", 0.0, 0.177, 0.0], ["Pt", 0.823, 0.823, 0.0], ["Pt", 0.1951, 0.7332, 0.5], ["Pt", 0.2668, 0.4619, 0.5], ["Pt", 0.5381, 0.8049, 0.5], ["Pt", 0.7332, 0.1951, 0.5], ["Pt", 0.4619, 0.2668, 0.5], ["Pt", 0.8049, 0.5381, 0.5], ["Cu", 0.4576, 0.0, 0.0], ["Cu", 0.0, 0.4576, 0.0], ["Cu", 0.5424, 0.5424, 0.0], ["B", 0.3333, 0.6667, 0.0], ["B", 0.6667, 0.3333, 0.0], ["B", 0.8117, 0.0, 0.5], ["B", 0.0, 0.8117, 0.5], ["B", 0.1883, 0.1883, 0.5]]}, "notes_on_the_results": {"doubts": ["In HSE06 the program warned of a possible lower state, with a gap or unpaired spins, though true metals can get that warning too. None was searched for.", "The mean Hall coefficient's sign depends on the scattering: r²SCAN's for equal paths is the opposite of that for equal times, and so may be wrong.", "In r²SCAN its bands' parts of the mean Hall coefficient for equal paths nearly cancel, so unequal scattering could change even its sign.", "In r²SCAN its ρλ differs 5.2-fold between directions, so a polycrystal's Hall coefficient can lie far from this mean."]}, "run_times": ["r²SCAN relaxation of the crystal, with a search for lower electronic states, in our DFT code (17 atoms): 1,051 s on 32 vCPUs (Intel Xeon).", "r²SCAN Fermi sheets at 295 K, with their orbits in a magnetic field, in our DFT code (17 atoms): 662 s on 16 vCPUs (Intel Xeon).", "r²SCAN Fermi sheets at 0 K, with their orbits in a magnetic field, in our DFT code, 2 runs (17 atoms): 117 to 151 s each on 16 vCPUs (Intel Xeon).", "PBEsol Fermi sheets at 295 K, with their orbits in a magnetic field, in our DFT code (17 atoms): 308 s on 16 vCPUs (AMD EPYC 9755).", "LAK Fermi sheets at 295 K, with their orbits in a magnetic field, in our DFT code (17 atoms): 342 s on 16 vCPUs (Intel Xeon).", "HSE06 Fermi sheets at 295 K, with their orbits in a magnetic field, in our DFT code (17 atoms): 763 s on 16 vCPUs (Intel Xeon).", "r²SCAN with spin–orbit coupling Fermi sheets at 295 K, with their orbits in a magnetic field, in our DFT code, in which at least one calculation stopped for want of memory: 404 s on 16 vCPUs (AMD EPYC).", "r²SCAN with spin–orbit coupling Fermi sheets at 295 K, with their orbits in a magnetic field, in our DFT code (17 atoms): 128 s on 16 vCPUs (AMD EPYC).", "r²SCAN with spin–orbit coupling Fermi sheets at 295 K, for the sum over their triangles, in our DFT code (17 atoms): 335 s on 16 vCPUs (AMD EPYC)."]}